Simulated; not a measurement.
{"formula": "Fr2NpCl6", "space_group": "Fm-3m", "property": "magnetic ground state among collinear orders", "method": {"name": "r²SCAN+U (U = 1 eV on Np)", "program": "dft", "known_error": "Our tests don't give its error for the magnetic order of a compound of Np or Pu, and it can choose the wrong order, or give one to a crystal that really has none."}, "notes": ["The moments are spins alone, and a site's is that within a sphere whose radius is about 0.4 of its atom's shortest bond.", "The values with spin–orbit coupling rest on a further run, with no atom moved and the spins started along c. All the others leave it out. A small change in an actinide's spin doesn't show that the coupling matters little.", "Nearly all the compounds of Fr from which the hull is built are copies of like elements' compounds, so a missing competing phase is likelier than usual.", "The moments on neptunium are the spins alone, without the orbital moment, which opposes the spin and is usually as large or larger. The real moments on neptunium, and their order, may be quite different, or they may vanish.", "With spin–orbit coupling a gap in r²SCAN+U is usually too narrow, so it needn't be nearer the real one than the gap without."], "caution": "Some of these results are doubtful; see the notes after them.", "structure": {"cell": {"a": 10.842}, "sites": [["Fr", "8c", 0.25, 0.25, 0.25], ["Np", "4a", 0, 0, 0], ["Cl", "24e", 0.2411, 0, 0]], "relaxed_in": "r²SCAN+U (U = 1 eV on Np)", "starting_structure": "a guess, made by putting other elements into another crystal's structure, with its cell estimated from like compounds, by learned potentials and a fit to DFT's volumes"}, "values": {"magnetic_order": "ferromagnetic", "kind_of_order_is_decided_in_this_method": false, "net_moment_μB_per_formula_unit": 3.0, "magnetisation_T": 0.11, "site_moments_μB": {"Np": 2.87}, "with_spin_orbit": {"sizes_of_spin_moments_μB": {"Np": 2.73}, "net_spin_moment_μB_per_formula_unit": 2.87}, "without_it_on_the_same_k_points": {"sizes_of_spin_moments_μB": {"Np": 2.87}, "net_spin_moment_μB_per_formula_unit": 3.0}, "list_of_orders": [{"order": "spins opposed in 2/3 of the Np–Np pairs at 7.67 Å", "energy_meV_per_magnetic_atom": -0.2}, {"order": "spins opposed in half of the Np–Np pairs at 7.67 Å", "energy_meV_per_magnetic_atom": -0.1}, {"order": "parallel spins", "energy_meV_per_magnetic_atom": 0}, {"order": "no moments", "energy_meV_per_magnetic_atom": 2872}]}, "ground_state": {"method": "r²SCAN+U", "program": "dft", "energy_above_hull_meV_per_atom": 0}, "notes_on_the_results": {"notes": ["By their coarse meshes of k-points, the list's energies can be several meV off.", "The magnetic order is undecided, since the lowest states are too close to rank with confidence. One of them has opposed spins and no net moment, and the values are for another. The spins lie 7.7 Å or more apart and hardly couple, so they would be paramagnetic at all but the lowest temperatures.", "No state is clearly lower than this one, of those found from four collinear starts. The list's distances and energies, per Np, are from rougher runs with fewer k-points, on the structure relaxed from parallel spins. With the full k-points, and relaxed only where that promised a gain, the best other state lies 0.1 meV per Np lower. That is so slight that parallel spins are shown by convention. The gap depends on the order: in r²SCAN+U and on the same k-points, another state, with opposed spins and no net moment, has a gap that is 0.09 eV wider. In the list, the state at +2872 is a metal.", "The electrons with a U may settle in several states, and this is the lowest that a search found in this cell. A run that starts from free atoms' orbitals, with high parallel spins, ends instead in a metal. Before DFT's relaxation, which may have begun from a structure that a learned potential had relaxed, that lies 149 meV per atom above the lowest state that a search of the orbitals finds."]}}